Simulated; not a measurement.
{"formula": "Ag3IBr6", "space_group": "P2_1", "property": "orbital make-up of the electronic states", "method": {"name": "r²SCAN+rVV10, with Löwdin's projections of the states", "program": "our DFT code", "known_error": "In our tests on 61 crystals, our DFT code and VASP agreed within 0.05 eV on a centre and 1 point on a share nine times in ten, but another choice of orbitals often changes a share by 10 to 60% of itself, and typically moves a centre by 0.1 eV, or by 0.3 for an early metal's d and 0.7 for a metal's p."}, "notes": ["Our DFT code projects the states on free atoms' orbitals, made orthogonal by Löwdin's method, and our own script averages over energy, so counts and shares are approximate.", "A shell's centre is the mean energy of the middle 80% of its filled states, over all its element's atoms, and its marks are the means around their 10% and 90% points. Its count includes its share of the bonds, so a formally empty shell has one too.", "Energies are from the valence-band top, and states are counted down to −12 eV, or −17 for I 5p and Br 4p. A shell may have gaps between its marks, so its centre is a mean and needn't be a level. Weight in a distant band can pull a mark far out, and the centre too.", "The shares of the highest filled and the lowest empty state are means over any states that are degenerate with them. Those within 0.3 eV can differ, since a flatter band nearby can outweigh that state.", "The rest of the states lies in shells that aren't named, such as most elements' outer s, or in no orbital, as between the atoms. Most metals' empty p shells aren't projected on, so their neighbours' counts and shares take in part of that weight.", "These states are calculated without spin–orbit coupling, which would split Br 4p and I 5p."], "caution": "The crystal's structure or ground state is in some doubt; see the notes after the results.", "structure": {"cell": {"a": 8.649, "b": 6.792, "c": 11.164, "beta": 110.97}, "sites": [["Ag", "2a", -0.0503, -0.1429, 0.4317], ["Ag", "2a", 0.2767, 0, 0.7358], ["Ag", "2a", 0.3809, 0.5453, 0.9344], ["I", "2a", 0.2753, 0.0503, 0.2387], ["Br", "2a", -0.0395, 0.0306, 0.6538], ["Br", "2a", 0.0563, 0.5427, 0.862], ["Br", "2a", 0.2801, 0.0518, 0.9909], ["Br", "2a", 0.3355, 0.5625, 0.6954], ["Br", "2a", 0.283, 0.0451, 0.4834], ["Br", "2a", 0.4099, 0.5532, 0.1683]], "relaxed_in": "r²SCAN+rVV10", "starting_structure": "a calculated one from the Alexandria database"}, "values": {"filled_shells": {"Ag 4d": {"electrons_per_atom": 9.8, "centre_eV": -2.78, "lower_mark_eV": -4.1, "upper_mark_eV": -1.1}, "I 5p": {"electrons_per_atom": 4.4, "centre_eV": -3.22, "lower_mark_eV": null, "upper_mark_eV": -0.5}, "Br 4p": {"electrons_per_atom": 5.4, "centre_eV": -2.3, "lower_mark_eV": -4.6, "upper_mark_eV": -0.6}}, "shares_within_0.3_eV_of_the_valence_band_top_percent": {"Br 4p": 61, "Ag 4d": 28, "I 5p": 7, "the rest": 4}, "shares_within_0.3_eV_of_the_conduction_band_bottom_percent": {"Br 4p": 51, "I 5p": 34, "Ag 4d": 10, "the rest": 6}, "shares_of_the_highest_filled_state_percent": {"Br 4p": 62, "Ag 4d": 32, "I 5p": 2, "the rest": 4}, "shares_of_the_lowest_empty_state_percent": {"Br 4p": 47, "I 5p": 38, "Ag 4d": 8, "the rest": 7}}, "ground_state": {"method": "r²SCAN+rVV10", "program": "our DFT code", "energy_above_hull_meV_per_atom": 60, "magnetic_order": "none"}, "notes_on_the_results": {"notes": ["Part of I 5p lies far down, among the s bands, which pull its lower mark down to −6.3 eV, so that isn't given as a value.", "The remaining notes are on the crystal's structure and ground state.", "The crystal's relaxation moved far from the starting structure.", "At its size, the gap in r²SCAN+rVV10 is typically 20 to 40% too narrow, by our tests, and can be under half the real one."]}, "run_times": {"this_property": ["Our DFT code, r²SCAN+rVV10 single point with density of states (20 atoms, 60 k-points, 336-point k-mesh for the density of states): 6.6 min on 16 vCPUs (Intel Xeon)."]}}